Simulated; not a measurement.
{"formula": "ZrPd5", "space_group": "C2/m", "property": "electric field gradients and quadrupole couplings", "method": {"name": "r²SCAN", "program": "our DFT code", "known_error": "In our tests on 74 crystals, 83 quadrupole couplings of various elements lay typically 10% from the measured ones, and within 25% four times in five, though small ones can be far off."}, "notes": ["The gradients are for atoms at rest. Vzz is the tensor's principal value of largest size. A coupling is the size of eQVzz/h, for the isotope's tabulated quadrupole moment Q (Stone, IAEA, INDC(NDS)-0833, 2021). A site's number counts its element's sites in the structure's order."], "caution": "Some of these results are doubtful; see the notes after them.", "structure": {"cell": {"a": 8.896, "b": 3.968, "c": 5.615, "beta": 108.14}, "sites": [["Zr", "2a", 0, 0, 0], ["Pd", "2c", 0, 0, 0.5], ["Pd", "4i", 0.3335, 0, 0.6705], ["Pd", "4i", 0.3351, 0, 0.1716]], "relaxed_in": "r²SCAN", "starting_structure": "a calculated one from the Alexandria database"}, "values": {"sites": {"Zr": {"Vzz_1e21_V_per_m2": 2.8, "asymmetry": 0.29, "isotope": "91Zr", "quadrupole_coupling_size_MHz": 11.9, "highest_NQR_line_MHz": 3.52}, "Pd1": {"Vzz_1e21_V_per_m2": 11.6, "asymmetry": 0.07, "Vzz_axis": "along c (towards a neighbouring Zr)", "isotope": "105Pd", "quadrupole_coupling_size_MHz": 186, "highest_NQR_line_MHz": 55.7}, "Pd2": {"Vzz_1e21_V_per_m2": -5.16, "asymmetry": 0.04, "Vzz_axis": "at 46° to its shortest bond (to Pd)", "isotope": "105Pd", "quadrupole_coupling_size_MHz": 82.4, "highest_NQR_line_MHz": 24.7}, "Pd3": {"Vzz_1e21_V_per_m2": 5.98, "asymmetry": 0.57, "Vzz_axis": "at 46° to its shortest bond (to Pd)", "isotope": "105Pd", "quadrupole_coupling_size_MHz": 95.4, "highest_NQR_line_MHz": 27.1}}}, "ground_state": {"method": "r²SCAN", "program": "our DFT code", "energy_above_hull_meV_per_atom": 18, "magnetic_order": "none"}, "notes_on_the_results": {"notes": ["By Löwdin's projections, Pd1's d orbitals hold 9.33 electrons, and dxy + dx²−y² − (dxz + dyz)/2 − dz² is +0.09, with z along the axis of Vzz; Pd2's d orbitals hold 9.33 electrons, and dxy + dx²−y² − (dxz + dyz)/2 − dz² is −0.01, with z along the axis of Vzz; Pd3's d orbitals hold 9.32 electrons, and dxy + dx²−y² − (dxz + dyz)/2 − dz² is +0.04, with z along the axis of Vzz. These counts move charge from anions to cations, so they compare only between sites with like neighbours, and to about 0.03 electron. A positive imbalance makes Vzz more positive, but uneven p orbitals, which aren't counted, often outweigh it.", "The gradient at Pd1, Pd2 and Pd3 is what is left of large parts that cancel. In our repeats of gradients over 0.3 × 10²¹ V/m² that passed our other checks, our DFT code's and VASP's sizes differed by over a quarter at 3 of 36 sites of Pd and 12 of 55 of Pt.", "At Zr, a coarser mesh of k-points may change the gradient by up to a quarter, or by 0.04 × 10²¹ V/m² where it is small.", "The remaining notes are on the crystal's structure and ground state.", "The crystal lies 18 meV per atom above another structure of this formula, one built by analogy with a form of HfPd₅, in space group Cmmm."]}, "run_times": {"this_property": ["Our DFT code, r²SCAN single point with electric field gradients, 2 runs (6 atoms): 10 s (2,160 k-points) and 19 s (4,500 k-points) on 16 vCPUs (AMD EPYC).", "Our DFT code, r²SCAN single point (6 atoms, 972 k-points): 73 s on 4 vCPUs (Intel Xeon).", "Together these used 13 vCPU-minutes."]}}